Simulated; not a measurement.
{"formula": "K2NdP5O15", "space_group": "Cc", "property": "dielectric response", "method": {"name": "r²SCAN perturbation theory, at 0 K", "program": "our DFT code", "known_error": "In our tests against measurements, in r²SCAN, electronic permittivities of main-group and closed-shell compounds were typically 4% too high (65 crystals), and static ones under 20 were 4% off (85, mostly measured at room temperature); in oxides with 4f in the core, three electronic ones were within 7% and four static ones under 30 were 1 to 22% off."}, "notes": ["The indices and the reflectance, at normal incidence, hold well below the gap and above the vibrations, and the polarisability is by Clausius and Mossotti's relation. A single permittivity is a mean over directions, and the single index and the reflectance follow from the mean electronic permittivity. The principal indices are listed lowest first, and the birefringence is their spread.", "Tensors have x along a and y in the plane of a and b, and a Born tensor is that of the atom at its site's listed position, with a row for each direction of the field. An element's sites are numbered in the structure's order.", "The listed frequencies are harmonic, at Γ and transverse, with each degenerate set given once. Stability away from Γ wasn't calculated.", "The static permittivity is for a cell that keeps its shape, so it leaves out any part from a piezoelectric strain.", "The remaining notes are on the crystal's structure and ground state.", "Nd is calculated as trivalent, with its 4f electrons held in the core, so their moment and levels are left out. Its PAW file is pslibrary's, regenerated with an added f projector that was set by agreement with VASP.", "The gap in r²SCAN is usually too narrow, but the 4f levels that are left out, above all Pr's and Tb's, can really lie inside a wide gap, and make the real one narrower still."], "structure": {"cell": {"a": 8.426, "b": 11.569, "c": 13.31, "beta": 90.7}, "sites": [["K", "4a", 0, 0.1167, 0], ["K", "4a", 0.1748, 0.1946, 0.3039], ["Nd", "4a", 0.1808, 0.4062, 0.8073], ["P", "4a", 0.0149, 0.1056, 0.7319], ["P", "4a", 0.1051, 0.391, 0.5283], ["P", "4a", 0.3604, 0.1269, 0.7154], ["P", "4a", 0.3673, 0.0764, 0.4989], ["P", "4a", 0.3738, 0.3035, 0.0487], ["O", "4a", 0.0168, 0.2276, 0.7676], ["O", "4a", 0.0333, 0.2645, 0.5205], ["O", "4a", 0.1801, 0.4154, 0.4295], ["O", "4a", 0.1942, 0.0584, 0.7239], ["O", "4a", 0.2052, 0.401, 0.6212], ["O", "4a", 0.2042, 0.0495, 0.465], ["O", "4a", 0.2585, 0.2329, 0.1048], ["O", "4a", 0.3239, 0.3648, 0.9557], ["O", "4a", 0.3567, 0.2398, 0.769], ["O", "4a", 0.3679, 0.1571, 0.5982], ["O", "4a", 0.4283, 0.484, 0.2902], ["O", "4a", 0.4467, 0.0372, 0.0424], ["O", "4a", 0.4516, 0.4031, 0.1192], ["O", "4a", 0.474, 0.1368, 0.4271], ["O", "4a", 0.4855, 0.0427, 0.745]], "relaxed_in": "r²SCAN", "starting_structure": "a calculated one from the Materials Project"}, "values": {"static_permittivity": 7.42, "electronic_permittivity": 2.5, "ionic_permittivity": 4.92, "refractive_index": 1.58, "principal_refractive_indices": [1.571, 1.578, 1.59], "birefringence": 0.019, "reflectance_below_the_gap": 0.05, "electronic_polarisability_Å3_per_formula_unit": 25.8, "static_permittivity_tensor": [[6.66, 0, -0.07], [0, 8.27, 0], [-0.07, 0, 7.31]], "electronic_permittivity_tensor": [[2.49, 0, 0.01], [0, 2.47, 0], [0.01, 0, 2.53]], "born_charges_e": [{"site": "K1", "mean": 1.23, "tensor": [[1.32, -0.05, 0], [0, 1.31, 0], [-0.02, 0, 1.07]]}, {"site": "K2", "mean": 1.23, "tensor": [[1.22, -0.07, -0.04], [-0.04, 1.2, -0.05], [-0.01, -0.04, 1.27]]}, {"site": "Nd", "mean": 4.26, "tensor": [[4.04, -0.22, 0.24], [-0.21, 4.12, 0], [-0.05, 0.16, 4.61]]}, {"site": "P1", "mean": 3.54, "tensor": [[3.78, 0.24, 0], [0.18, 3.35, -0.57], [-0.01, -0.02, 3.48]]}, {"site": "P2", "mean": 3.5, "tensor": [[3.41, 0.36, -0.06], [-0.15, 3.72, -0.11], [0.21, -0.28, 3.37]]}, {"site": "P3", "mean": 3.56, "tensor": [[3.73, -0.13, -0.16], [-0.54, 3.24, 0.48], [0.18, -0.15, 3.7]]}, {"site": "P4", "mean": 3.43, "tensor": [[3.35, -0.39, -0.16], [-0.22, 3.19, -0.22], [-0.15, 0.18, 3.74]]}, {"site": "P5", "mean": 3.49, "tensor": [[3.5, -0.06, 0.4], [-0.63, 3.38, -0.07], [0.43, 0.11, 3.6]]}, {"site": "O1", "mean": -1.53, "tensor": [[-1.21, -0.25, -0.05], [-0.27, -2.14, -0.3], [-0.06, -0.45, -1.24]]}, {"site": "O2", "mean": -1.76, "tensor": [[-1.92, -0.97, 0.18], [-1.27, -2.39, 0.15], [0.16, 0.15, -0.96]]}, {"site": "O3", "mean": -1.55, "tensor": [[-1.28, -0.14, 0.41], [-0.05, -1.37, 0.38], [0.26, 0.39, -2.0]]}, {"site": "O4", "mean": -1.73, "tensor": [[-3.11, -0.15, 0.2], [0.03, -1.16, 0], [0.19, 0.04, -0.93]]}, {"site": "O5", "mean": -1.6, "tensor": [[-1.31, -0.07, -0.44], [-0.02, -1.1, 0.01], [-0.36, -0.03, -2.38]]}, {"site": "O6", "mean": -1.35, "tensor": [[-1.72, -0.18, -0.14], [-0.09, -1.1, 0.02], [-0.22, -0.05, -1.23]]}, {"site": "O7", "mean": -1.32, "tensor": [[-1.45, -0.3, 0.2], [-0.15, -1.2, 0.18], [0.15, 0.15, -1.31]]}, {"site": "O8", "mean": -1.71, "tensor": [[-1.38, 0.33, -0.81], [0.35, -1.33, 0.66], [-0.62, 0.57, -2.43]]}, {"site": "O9", "mean": -1.58, "tensor": [[-1.33, 0.32, 0.07], [0.37, -2.14, -0.57], [0.05, -0.56, -1.28]]}, {"site": "O10", "mean": -1.75, "tensor": [[-0.97, 0.11, 0.37], [0.09, -1.18, -0.48], [0.04, -0.36, -3.09]]}, {"site": "O11", "mean": -1.67, "tensor": [[-1.88, 0.79, 0.33], [0.75, -1.8, -0.47], [0.41, -0.47, -1.34]]}, {"site": "O12", "mean": -1.69, "tensor": [[-1.86, -1.01, -0.09], [-1.22, -2.19, -0.32], [-0.1, -0.25, -1.02]]}, {"site": "O13", "mean": -1.73, "tensor": [[-1.27, -0.27, -0.75], [-0.29, -1.43, -0.58], [-0.77, -0.52, -2.49]]}, {"site": "O14", "mean": -1.61, "tensor": [[-1.75, -0.14, 0.65], [-0.21, -1.22, 0.26], [0.79, 0.25, -1.85]]}, {"site": "O15", "mean": -1.65, "tensor": [[-1.89, 0.92, -0.35], [0.87, -1.76, 0.26], [-0.49, 0.44, -1.31]]}], "infrared_active_frequencies_cm-1": [43, 51, 56, 57, 65, 66, 68, 75, 78, 79, 81, 82, 87, 89, 93, 94, 98, 102, 111, 111, 114, 117, 122, 125, 130, 140, 141, 141, 144, 150, 152, 153, 157, 159, 162, 169, 171, 174, 177, 189, 195, 198, 200, 221, 224, 237, 239, 244, 246, 261, 269, 290, 290, 297, 302, 311, 314, 316, 317, 339, 342, 352, 359, 359, 361, 388, 389, 393, 397, 424, 425, 441, 441, 452, 454, 467, 467, 470, 474, 485, 490, 494, 496, 510, 514, 520, 539, 544, 553, 560, 561, 577, 577, 587, 588, 678, 679, 690, 691, 726, 728, 768, 769, 795, 796, 893, 894, 969, 987, 988, 1008, 1037, 1038, 1081, 1083, 1087, 1087, 1094, 1100, 1125, 1142, 1143, 1146, 1174, 1180, 1223, 1238, 1240, 1241, 1247, 1251, 1282, 1283, 1292, 1318], "permittivity_that_each_adds": [0.01, 0.17, 0.01, 0.12, 0.2, 0.42, 0.01, 0.02, 0.03, 0.14, 0.02, 0.1, 0.02, 0.04, 0.42, 0.01, 0.18, 0.0, 0.0, 0.05, 0.0, 0.01, 0.01, 0.04, 0.04, 0.04, 0.05, 0.03, 0.17, 0.08, 0.11, 0.05, 0.05, 0.03, 0.32, 0.0, 0.09, 0.03, 0.23, 0.05, 0.13, 0.19, 0.01, 0.01, 0.01, 0.0, 0.01, 0.0, 0.0, 0.0, 0.0, 0.0, 0.01, 0.0, 0.0, 0.0, 0.0, 0.0, 0.0, 0.0, 0.01, 0.0, 0.0, 0.0, 0.0, 0.0, 0.01, 0.01, 0.01, 0.01, 0.01, 0.0, 0.02, 0.02, 0.11, 0.0, 0.02, 0.01, 0.0, 0.08, 0.01, 0.02, 0.01, 0.03, 0.01, 0.11, 0.0, 0.02, 0.0, 0.01, 0.02, 0.0, 0.0, 0.0, 0.01, 0.0, 0.0, 0.01, 0.0, 0.0, 0.02, 0.0, 0.0, 0.0, 0.0, 0.02, 0.05, 0.1, 0.03, 0.03, 0.01, 0.0, 0.01, 0.02, 0.0, 0.0, 0.0, 0.04, 0.0, 0.02, 0.01, 0.0, 0.0, 0.0, 0.0, 0.03, 0.01, 0.01, 0.0, 0.0, 0.05, 0.0, 0.02, 0.02, 0.0], "other_optical_frequencies_cm-1": [], "highest_polar_longitudinal_frequency_cm-1": 1327}, "ground_state": {"method": "r²SCAN", "program": "our DFT code", "energy_above_hull_meV_per_atom": 5, "magnetic_order_without_4f_moments": "none"}, "notes_on_the_results": {"notes": ["Of the 4.92 that the ions add to the mean permittivity, 0.42 comes from the vibration at 93 cm⁻¹ (kinetic energy 53% K and 40% O) and 0.42 from that at 66 cm⁻¹ (46% O, 39% K and 15% P). The lowest vibration that adds 0.1 or more is at 51 cm⁻¹ (48% O, 31% K and 17% P), and adds 0.17. The polar vibrations' mean frequency, weighted by what each adds and taken over inverse squares, is 104 cm⁻¹.", "The lowest optical vibration's kinetic energy is 45% O, 28% Nd, 17% P and 11% K, and the highest one's 56% O and 44% P."]}, "run_times": {"this_property": ["Our DFT code, r²SCAN DFPT Γ-point phonons, permittivity and Born charges with their ground state (46 atoms, 18 k-points): 8.4 min on one H100 GPU."]}}